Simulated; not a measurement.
{"formula": "Na2MgPuTe4", "space_group": "P2/m", "property": "effective masses", "method": {"name": "r²SCAN+rVV10 without spin–orbit coupling or phonons, as the bare bands' conductivity masses, averaged over each edge's carriers at 300 K", "program": "The DFT code and BoltzTraP2 26.3.1", "known_error": "We have no test on magnets or on bands as narrow as its electrons', whose masses depend strongly on the functional, and whose real carriers often hop as small polarons."}, "notes": ["A carrier's mass is the harmonic mean over directions.", "The distance to the next band is the least at one k-point, among the states within 0.1 eV of the edge.", "The moments are held in their order, which a real crystal may have lost at 300 K. Another order, even of nearly the same energy, can halve or double a heavy mass.", "In reality an actinide's 5f bands are much changed by spin–orbit coupling and by correlation, which are left out, so the figures for any edge that is made of them are only a rough guide.", "The remaining notes are on the crystal's structure and ground state.", "A partly filled 5f shell has several states in r²SCAN, and a calculation can end in one that is up to 0.1 eV per atom above the lowest, with another gap and another ranking of the magnetic orders.", "r²SCAN+rVV10 can choose the wrong magnetic order, or give one to a crystal that really has none."], "caution": "The crystal's structure or ground state is in some doubt; see the notes after the results.", "structure": {"cell": {"a": 7.433, "b": 4.39, "c": 7.826, "beta": 108.75}, "sites": [["Na", "1a", 0, 0, 0], ["Na", "1e", 0.5, 0.5, 0], ["Mg", "1f", 0, 0.5, 0.5], ["Pu", "1g", 0.5, 0, 0.5], ["Te", "2m", 0.2378, 0, 0.7262], ["Te", "2n", 0.2503, 0.5, 0.2661]], "relaxed_in": "r²SCAN+rVV10", "starting_structure": "a calculated one from the Alexandria database"}, "values": {"electron_mass_mₑ": 5.9, "electron_masses_by_direction_mₑ": {"at 7° from a": 3.6, "along b": 7.6, "at 7° from the normal to the ab plane": 10}, "electron_density_of_states_mass_mₑ": 7.0, "effective_density_of_conduction_states_at_300_K_per_cm3": 4.7e+20, "distance_to_the_next_conduction_band_of_its_spin_eV": 0.02, "hole_mass_mₑ": 2.0, "hole_masses_by_direction_mₑ": {"at 7° from the normal to the bc plane": 1.1, "at 7° from c": 2.3, "along b": 4.7}, "hole_density_of_states_mass_mₑ": 3.4, "effective_density_of_valence_states_at_300_K_per_cm3": 1.6e+20, "distance_to_the_next_valence_band_of_its_spin_eV": 0.01}, "ground_state": {"method": "r²SCAN+rVV10", "program": "dft", "energy_above_hull_meV_per_atom": 43, "magnetic_order": "antiferromagnetic"}, "notes_on_the_results": {"notes": ["The magnetic cell is twice as large as the crystal's primitive cell. That folds the bands, so the next band can be the same one, brought from another wavevector.", "The remaining notes are on the crystal's structure and ground state.", "The ground state's moments on plutonium are the spins alone, without the orbital moments that spin–orbit coupling brings. The real moments on plutonium, and their order, may be quite different, or they may vanish.", "In r²SCAN+rVV10, a gap as narrow as this crystal's is often half the real one, or less."]}, "run_times": {"this_property": ["r²SCAN+rVV10 single point with band energies, 7 runs (16 atoms, 90 k-points, spin-polarised): from 68 s (bands at 40 k-points) to 4.7 min (bands at 320 k-points) on 16 vCPUs (Intel Xeon), summing to 19 min.", "BoltzTraP2, band interpolation and Boltzmann transport (16 atoms, 18 bands, 585 irreducible k-points): 26 s on 4 vCPUs (Intel Xeon).", "Together these used 5.2 vCPU-hours."]}}